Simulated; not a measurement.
{"formula": "YFe", "space_group": "Cmcm", "property": "Bader charges", "method": {"name": "r²SCAN, with Bader's analysis of the density", "program": "our DFT code", "known_error": "In our tests on over 100 crystals, our DFT code's and VASP's mean charges of an element differed by 0.01 e in the median, and by about 0.3 e at most, in perchlorates, where our DFT code's match a calculation with all the electrons."}, "notes": ["A Bader charge is not an oxidation state: in a salt it's usually smaller, and in an alloy it also counts how the atoms share the space.", "Our own script averages the atoms' charges, and gives any maximum of the density on a bond between two like atoms of a non-metal or metalloid to those atoms.", "Electrons between the atoms, as in an electride, count as an atom's unless the density has a maximum there.", "The remaining notes are on the crystal's structure and ground state.", "r²SCAN puts the magnetic metals Cr, Fe and Co too low in energy beside many of their compounds, so one that has been made can seem unstable, most of all where that element is among its competing phases.", "r²SCAN can give a metal moments that are too large, or that the real one lacks, and can choose the wrong order."], "structure": {"cell": {"a": 3.883, "b": 11.034, "c": 4.119}, "sites": [["Y", "4c", 0, 0.1462, 0.25], ["Fe", "4c", 0, 0.4419, 0.25]], "relaxed_in": "r²SCAN", "starting_structure": "a calculated one from the Open Quantum Materials Database"}, "values": {"mean_charges_e": {"Y": 1.39, "Fe": -1.39}, "mean_basin_volumes_Å3": {"Y": 18.3, "Fe": 25.8}}, "ground_state": {"method": "r²SCAN", "program": "our DFT code", "energy_above_hull_meV_per_atom": 126, "magnetic_order": "antiferromagnetic"}, "run_times": {"this_property": ["Our DFT code, r²SCAN single point with Bader charges (8 atoms, 486 k-points, spin-polarised): 59 s on 16 vCPUs (Intel Xeon)."]}}